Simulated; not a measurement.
{"formula": "Ca5(BO3)3F", "space_group": "Cm", "property": "an insulator's band gap by Slater's half-occupation idea, a semilocal stand-in for GW", "method": {"name": "the DFT-1/2 method, starting from the crystal as relaxed in r²SCAN", "program": "VASP 6.6.1; Quantum ESPRESSO 7.5 for the free atoms' tabulated potentials", "run_in": "PBEsol-1/2", "in_general": "Ferreira, Marques and Teles's method (2008) adds to PBEsol the change in an atom's potential on losing half an electron, cut off to give the widest gap. It is self-consistent, without spin–orbit coupling. Against Tran and Blaha's measured gaps (2017), ours average 0.3 eV too wide for 32 semiconductors (at worst 1.0), and too narrow for five wide-gap oxides (0.5), seven wide-gap halides (1.0), and copper(I) oxide and halides (0.9). Quantum ESPRESSO's atomic code gives that change in the potential, and VASP the levels. Our own scripts trim the change, add it to the PAW data, choose the shells and radii, and find the band edges.", "caveats": ["Its base functional and its rule for d shells were kept here partly because the alternatives overshot measured gaps further, and this crystal may have been among those compared."]}, "structure": {"cell": {"a": 8.122, "b": 16.041, "c": 3.534, "beta": 100.77}, "sites": [["Ca", "2a", 0, 0, 0], ["Ca", "4b", 0.112, 0.3824, 0.2933], ["Ca", "4b", 0.235, 0.1783, 0.6357], ["B", "2a", 0.3542, 0, 0.6758], ["B", "4b", 0.4194, 0.304, 0.0495], ["O", "2a", 0.1822, 0, 0.5869], ["O", "4b", 0.0569, 0.1453, 0.06], ["O", "4b", 0.2639, 0.3272, 0.8476], ["O", "4b", 0.4321, 0.2282, 0.2368], ["O", "4b", 0.4413, 0.0742, 0.7212], ["F", "2a", 0.7952, 0, 0.3928]], "relaxed_in": "r²SCAN", "starting_structure": "a measured one from the Crystallography Open Database"}, "values": {"band_gap_in_PBEsol-1/2_in_eV": 7.29, "excess_of_the_least_direct_gap_over_the_band_gap_in_PBEsol-1/2_in_eV": 0}, "notes_on_the_results": {"notes": ["Band gap in PBEsol-1/2, by VASP, on the structure that r²SCAN gave: 7.29 eV, direct, at Γ.", "In plain PBEsol, the valence top's projection on the atoms' orbitals is 97% O p. Half an electron was taken from O 2p.", "The radius was scanned on a coarser k-mesh, where plain PBEsol gives a gap of 4.22 eV. With O 2p's potential cut off at 1.24, 1.45 and 1.70 Å, the gap is 6.75, 7.22 and 7.21 eV, so 1.57 Å was taken, at the peak of a curve through those.", "With the correction, the projection is 92% O p at the valence top, and 51% Ca s, 21% O s and 16% Ca d at the conduction bottom. Only 45% of the bottom projects on the atoms' orbitals, so much of it lies outside their spheres, which those shares don't show.", "Band gap in r²SCAN itself, by our DFT code in the ground state: 4.91 eV, direct, at Γ."]}, "run_times": {"this_calculation": ["VASP, PBEsol-1/2 ground state and band-edge search, with the coarser runs that choose the correction (18 atoms, 48 k-points): 4.1 min on 16 vCPUs (AMD EPYC)."]}}